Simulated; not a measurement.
{"formula": "Sc3Si", "space_group": "P4_2/n", "property": "relaxed structure and formation energy", "method": {"name": "r²SCAN", "program": "dft", "known_error": "On alloys and other crystals with few anions or none in our tests, it missed measured formation enthalpies by 0.05 eV per atom and volumes by 1.5% on average. Its competing phases and elements may have used any of our builds. Put on one zero, their energies agreed within 0.13 meV per atom in nine of ten, but about one magnetic run in fifty ended in another state."}, "notes": ["A learned potential took the relaxation's first steps, and DFT finished it. No distortion of lower symmetry was looked for, except any that an order of spins or orbitals brings, so the crystal may be unstable against one.", "The hull is built from a list of measured and predicted phases of these elements, in the same method. Most of those were relaxed by a learned potential and then loosely by DFT, which in a few left the potential's cell as it was.", "In our tests the cohesive energies of 22 transition metals missed by 0.4 eV per atom on average, and a compound carries its elements' errors in proportion.", "The states at the Fermi level are averaged over about 0.1 eV.", "A label such as Sc1 counts that element's sites, in the structure's order.", "The formation energy is relative to hcp Sc (ferromagnetic in r²SCAN, unlike the real metal; the moments lower that metal by about 40 meV per Sc atom) and diamond Si."], "caution": "Some of these results are doubtful; see the notes after them.", "structure": {"origin_choice": 2, "cell": {"a": 11.06, "c": 5.64}, "sites": [["Sc", "8g", 0.034, 0.5834, 0.2279], ["Sc", "8g", 0.1114, 0.2106, 0.0313], ["Sc", "8g", 0.1344, 0.6651, 0.7147], ["Si", "8g", 0.0484, 0.2006, 0.5341]], "relaxed_in": "r²SCAN", "before_relaxation": {"source": "a calculated one from the Alexandria database", "space_group": "P4_2/n", "origin_choice": 2, "cell": {"a": 11.051, "c": 5.607}, "sites": [["Sc", "8g", 0.0339, 0.5832, 0.2241], ["Sc", "8g", 0.1097, 0.2102, 0.0341], ["Sc", "8g", 0.1351, 0.6649, 0.7106], ["Si", "8g", 0.0477, 0.2014, 0.5395]]}}, "values": {"formation_energy_eV_per_atom": -0.504, "energy_above_hull_meV_per_atom": 36, "cohesive_energy_eV_per_atom": 4.69, "band_gap_eV": 0.0, "states_at_fermi_level_per_eV_per_atom": 0.94, "unenhanced_sommerfeld_coefficient_mJ_per_K2_per_mol_of_atoms": 2.22, "density_g_per_cm3": 3.14, "volume_Å3_per_atom": 21.56, "magnetic_order": "ferromagnetic", "kind_of_order_is_decided_in_this_method": false, "net_moment_μB_per_formula_unit": 1.25, "dimensions_of_bonding": 3, "is_polar": false, "nearest_neighbours_Å": {"Sc–Si": 2.77}, "neighbours": {"Sc1": "3 Si (1 at 2.78, 1 at 2.84 and 1 at 2.89 Å) and 10 Sc at 3.10 to 3.66 Å", "Sc2": "4 Si at 2.77 to 2.92 Å and 8 Sc at 3.15 to 3.46 Å", "Sc3": "2 Si at 2.85 and 2.87 Å and 12 Sc at 3.10 to 3.60 Å", "Si": "9 Sc at 2.77 to 2.92 Å"}, "lowest_mixture_of_other_formulas": [{"formula": "Sc5Si3", "space_group": "P6_3/mcm", "share_of_atoms": 0.667, "formation_energy_eV_per_atom": -0.81, "structure_is_from": "the Materials Project"}, {"formula": "Sc", "share_of_atoms": 0.333}], "energy_above_that_mixture_meV_per_atom": 36}, "notes_on_the_results": {"notes": ["Another state ties with parallel spins, which are shown by convention.", "Another structure of this formula, one built by analogy with a form of Sc₃Sn, in space group P6_3/mmc, lies 86 meV per atom above the crystal.", "The magnetic order is undecided, since the lowest states are too close to rank with confidence. DFT often gives a metal weak moments that the real one lacks, so this one's may not be real."]}, "run_times": {"relaxation_and_ground_state": ["The learned potential PET-MAD, first guess at the structure, which DFT may not use (32 atoms): 17 s on 4 vCPUs (AMD EPYC).", "r²SCAN single point, 22 runs: from 53 s (32 atoms, 72 k-points, light settings) to 34 min (32 atoms, 72 k-points, spin-polarised, light settings) on 4 vCPUs, summing to 3.1 h.", "r²SCAN single point, 47 runs (32 atoms, spin-polarised): from 48 s to 15 min (both of those: 72 k-points, light settings) on 16 vCPUs, summing to 4.1 h.", "r²SCAN single point, 8 runs (spin-polarised): from 6 s (32 atoms, 192 k-points) to 9 s (32 atoms, 72 k-points, light settings) on one H100 GPU, summing to 62 s.", "r²SCAN relaxation, 3 runs (spin-polarised): from 56 s (32 atoms, 72 k-points, 5 steps) to 96 s (32 atoms, 72 k-points, 4 steps) on 16 vCPUs (AMD EPYC), summing to 4.0 min.", "r²SCAN relaxation, 2 runs (32 atoms, 72 k-points, spin-polarised, 4 steps): 7 to 13 s each on one H100 GPU.", "r²SCAN single point, 2 runs (32 atoms, 72 k-points, spin-polarised, light settings): 4.7 to 16 min each on 16 vCPUs (AMD EPYC).", "r²SCAN single point (32 atoms, 72 k-points, spin-polarised, light settings): 25 min on 4 vCPUs (AMD EPYC 9R45).", "r²SCAN single point (32 atoms, 72 k-points, spin-polarised, light settings): 63 s on 16 vCPUs (AMD EPYC).", "r²SCAN single point with band energies (32 atoms, 192 k-points, bands at 71 k-points, spin-polarised): 7 s on one H100 GPU.", "Together these used 86 vCPU-hours and 89 s of an H100."]}}